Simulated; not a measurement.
{"material": "amorphous SiO₂/largely crystalline HfO₂ with an oxide layer of 50% Ca and 50% Na", "family": "dipole layers between amorphous silica and largely crystalline hafnia", "design": {"dopant": "Na", "codopant": "Ca", "share": 50}, "added_cations_1e14_per_cm2": {"Ca": 3.63, "Na": 3.63}, "method": "Learned potentials made this structure. NEP89 quenched the two films, and PET-MAD relaxed them, and then, with every mass set to 25 u, melted the middle of the stack at 5000 K, held it at 3200 K for 4.5 ps, cooled it to 1400 K in 9 ps and then to 100 K, and relaxed it. r²SCAN at 500 eV (PAW, Γ point, dipole correction) then relaxed it for up to 12 steps, towards 0.12 eV/Å. Atoms tagged 0 stayed where the potentials put them, and those tagged 2 moved as one body. The undoped stacks' and crystalline oxides' values were calculated beforehand in the DFT code, with the same PAW files. A threshold shift is the vacuum step of a blank, which is the same stack with a layer of HfO₂, less this stack's.", "check_against_measurements": "This method missed its check: for six elements, differences between mean shifts were 0.32 V off, where 0.25 was allowed and predicting no change gives 0.44. That supports a large change's direction, and not its size. The other quantities are unchecked. No measured shift was compared for Ca. No measured shift was compared for Na.", "limits": "There is no silicon channel, gate metal or fixed charge, and the layer was put at the interface by hand. The potentials have no explicit long-range electrostatics. PET-MAD's energies favour large dipoles more than r²SCAN's do, so it probably exaggerates differences between layers. The slab's free faces can set its gap. The melt's height is fixed by an assumed volume for each oxide, which the added thickness mostly repeats.", "note": "This is one small glass. Its step scatters from glass to glass by 0.6 to 1.2 V, depending on the layer, so only the mean of many is a prediction. A state's shares are as the DFT code divides it among the atoms, and another division would give other shares.", "zero_of_the_shifts": "The blank only adds HfO₂ to HfO₂, which should shift nothing, yet its vacuum step lies 0.26 ± 0.05 V from that of the stack with no layer, for an unknown cause. So the zero of these shifts is unsure by about that much, and those from the blank were mostly more negative than the measured ones.", "threshold_shift_of_all_cells_V": {"mean": -1.185, "standard_error": 0.087, "cells": 128, "mean_from_the_stack_with_no_layer": -0.92}, "r2SCAN": {"vacuum_step_hafnia_less_silica_eV": -1.104, "slab_gap_eV": 4.038, "highest_filled_state_shares": {"Si": 0.03, "O": 0.95, "Hf": 0.0, "Ca": 0.01, "Na": 0.01}, "lowest_empty_state_shares": {"Si": 0.02, "O": 0.51, "Hf": 0.36, "Ca": 0.04, "Na": 0.07}, "threshold_shift_V": -0.988, "largest_force_left_eV_per_angstrom": 0.108, "dopants": {"Ca": {"effective_coordination_number": 5.31, "oxygen_bond_angstrom": 2.342, "share_of_its_oxygens_on_Si": 0.53, "share_of_its_oxygens_on_Hf": 0.53}, "Na": {"effective_coordination_number": 4.19, "oxygen_bond_angstrom": 2.333, "share_of_its_oxygens_on_Si": 0.59, "share_of_its_oxygens_on_Hf": 0.47}}, "Si_O_Si_bridges": 45, "oxygens_on_one_Si": 7, "O_O_bonds": 0}, "structure_from_the_learned_potentials": {"cell_angstrom": [10.5, 10.5, 28.0], "elements": "Si O Si Si Si O O O O Si O O Si O O O O O Si O O Si O O Si Si O Si O Si O O O O Si O O Si O Si O O O Si Si O Si Si Si O Si O O O Si O O O O O O O O Si O O O O O Si O O O Hf Hf Hf Hf Hf Hf O Hf O Hf O O O O O Hf Hf O O O O Hf O O O Hf O O O O O Hf O O O O Hf Hf Hf Hf O O O O O O O O Hf O Hf O O O Hf O O O O Hf O O O O Hf O Hf O O Hf O O O Ca O Na O Na Ca O Na O Ca Na Ca", "tags": "11110110001110111110001100100110001001000111100100111100011001000011011112122121111121212221122221111212121121221211221111211221112211222222122211111111111111", "positions_angstrom": [[6.94, 8.605, 11.6], [7.586, 10.056, 11.51], [8.988, 7.666, 13.678], [2.082, 6.918, 9.272], [8.864, 7.868, 6.23], [10.019, 0.439, 11.987], [1.287, 5.512, 9.503], [5.533, 2.681, 6.568], [7.373, 4.471, 5.928], [2.384, 2.802, 8.783], [3.168, 9.57, 12.916], [9.391, 3.874, 10.074], [4.556, 4.56, 11.789], [10.433, 10.126, 8.458], [4.321, 10.09, 10.443], [8.787, 1.117, 9.702], [9.499, 7.901, 10.08], [3.201, 1.638, 9.546], [8.14, 7.428, 9.3], [9.747, 3.645, 5.279], [7.304, 3.575, 8.372], [9.928, 2.061, 5.659], [3.251, 3.597, 11.898], [10.244, 5.759, 11.372], [4.35, 5.27, 8.687], [6.373, 3.944, 7.078], [1.613, 7.676, 10.694], [0.784, 9.171, 7.446], [3.167, 4.187, 8.568], [1.976, 3.148, 12.894], [1.908, 1.568, 13.03], [6.188, 0.344, 5.549], [8.029, 0.079, 7.394], [1.421, 7.861, 8.132], [0.444, 4.397, 10.522], [2.064, 2.247, 7.32], [4.922, 0.519, 7.901], [6.117, 2.034, 11.714], [10.311, 8.581, 6.309], [8.949, 4.845, 6.06], [3.718, 6.763, 8.767], [0.694, 3.696, 12.011], [7.765, 7.621, 12.57], [8.527, 4.492, 8.896], [4.608, 0.848, 9.457], [1.906, 10.106, 6.763], [2.13, 1.106, 6.186], [8.654, 0.753, 11.291], [5.07, 1.144, 6.401], [5.334, 5.141, 7.419], [4.434, 10.044, 12.086], [5.494, 8.781, 12.338], [5.761, 1.765, 10.141], [7.873, 5.849, 9.471], [7.746, 10.481, 5.788], [3.649, 1.097, 5.603], [9.071, 6.394, 5.555], [4.908, 5.004, 10.228], [5.577, 6.687, 15.406], [9.815, 1.931, 7.288], [0.899, 1.515, 5.188], [5.237, 0.924, 12.548], [9.45, 4.824, 7.617], [9.256, 0.728, 8.227], [8.181, 7.773, 7.715], [7.981, 8.925, 5.349], [1.975, 3.935, 14.318], [7.741, 1.979, 11.946], [8.751, 1.072, 5.071], [0.072, 7.31, 11.187], [6.867, 8.076, 10.07], [1.101, 3.045, 9.676], [0.276, 6.386, 17.196], [7.144, 9.187, 22.5], [5.481, 7.6, 17.428], [8.894, 6.603, 21.401], [5.391, 1.351, 21.398], [3.658, 4.89, 18.852], [5.391, 6.6, 21.402], [5.849, 3.569, 12.17], [7.25, 5.113, 18.93], [7.167, 1.38, 17.134], [9.025, 2.457, 17.331], [1.628, 9.124, 18.319], [1.89, 10.482, 22.869], [8.806, 3.828, 18.732], [0.146, 5.194, 20.921], [3.8, 8.711, 17.094], [0.143, 9.19, 22.5], [1.891, 6.601, 21.405], [0.139, 10.444, 20.916], [1.913, 1.048, 19.274], [0.357, 3.655, 17.171], [3.64, 10.439, 20.914], [0.142, 3.937, 22.502], [7.143, 2.464, 21.11], [1.89, 2.788, 22.926], [5.472, 6.357, 19.23], [7.076, 5.214, 15.462], [3.609, 1.072, 17.222], [8.934, 6.267, 19.34], [8.893, 8.039, 22.927], [2.204, 6.955, 15.288], [5.391, 10.48, 22.871], [7.119, 10.24, 18.656], [0.143, 7.72, 21.11], [8.515, 3.764, 15.848], [5.764, 3.733, 15.817], [8.89, 10.48, 22.875], [3.662, 10.127, 18.667], [8.893, 1.352, 21.4], [3.642, 9.187, 22.499], [0.018, 10.297, 18.827], [1.892, 8.041, 22.929], [6.82, 9.034, 17.003], [7.252, 6.116, 17.197], [7.144, 10.437, 20.915], [3.641, 7.713, 21.113], [5.388, 9.07, 19.041], [8.923, 9.21, 18.628], [10.354, 7.919, 12.701], [5.273, 2.377, 17.376], [0.142, 2.472, 21.107], [1.881, 2.362, 17.728], [1.953, 6.326, 19.201], [7.143, 7.714, 21.111], [8.889, 5.23, 22.872], [2.114, 7.384, 17.222], [8.875, 1.193, 19.212], [8.768, 6.169, 14.378], [5.392, 2.788, 22.924], [3.638, 5.187, 20.919], [0.161, 5.116, 18.761], [5.367, 1.106, 19.126], [7.14, 5.188, 20.916], [3.641, 2.464, 21.111], [5.39, 5.229, 22.874], [3.641, 3.936, 22.502], [8.894, 2.788, 22.928], [1.889, 1.353, 21.396], [1.886, 3.788, 19.164], [5.392, 8.039, 22.925], [7.142, 3.936, 22.5], [1.892, 5.231, 22.881], [4.476, 5.682, 12.915], [9.09, 8.841, 14.731], [0.933, 10.14, 13.478], [5.568, 3.82, 18.735], [1.28, 1.097, 10.834], [0.142, 1.106, 17.207], [8.378, 4.392, 12.061], [3.989, 7.625, 13.896], [3.473, 3.549, 17.214], [7.391, 10.202, 15.204], [3.748, 6.149, 17.329], [0.245, 5.093, 15.251], [8.888, 7.781, 16.929], [3.769, 4.922, 15.259]]}, "structure_after_r2SCAN": {"cell_angstrom": [10.5, 10.5, 28.0], "elements": "Si O Si Si Si O O O O Si O O Si O O O O O Si O O Si O O Si Si O Si O Si O O O O Si O O Si O Si O O O Si Si O Si Si Si O Si O O O Si O O O O O O O O Si O O O O O Si O O O Hf Hf Hf Hf Hf Hf O Hf O Hf O O O O O Hf Hf O O O O Hf O O O Hf O O O O O Hf O O O O Hf Hf Hf Hf O O O O O O O O Hf O Hf O O O Hf O O O O Hf O O O O Hf O Hf O O Hf O O O Ca O Na O Na Ca O Na O Ca Na Ca", "tags": "11110110001110111110001100100110001001000111100100111100011001000011011112122121111121212221122221111212121121221211221111211221112211222222122211111111111111", "positions_angstrom": [[7.046, 8.718, 11.566], [7.633, 10.171, 11.348], [9.277, 7.957, 13.571], [2.117, 6.918, 9.231], [8.864, 7.868, 6.23], [10.052, 0.587, 12.02], [1.284, 5.533, 9.459], [5.533, 2.681, 6.568], [7.373, 4.471, 5.928], [2.384, 2.802, 8.783], [3.255, 9.647, 12.865], [9.418, 3.941, 10.129], [4.65, 4.616, 11.677], [10.433, 10.126, 8.458], [4.408, 10.139, 10.422], [8.855, 1.225, 9.681], [9.584, 7.864, 10.013], [3.219, 1.648, 9.538], [8.186, 7.408, 9.291], [9.747, 3.645, 5.279], [7.304, 3.575, 8.372], [9.928, 2.061, 5.659], [3.34, 3.655, 11.699], [10.381, 5.809, 11.432], [4.35, 5.27, 8.687], [6.373, 3.944, 7.078], [1.736, 7.692, 10.639], [0.784, 9.171, 7.446], [3.167, 4.187, 8.568], [2.167, 3.177, 12.779], [2.068, 1.606, 12.906], [6.188, 0.344, 5.549], [8.029, 0.079, 7.394], [1.421, 7.861, 8.132], [0.491, 4.439, 10.516], [2.064, 2.247, 7.32], [4.922, 0.519, 7.901], [6.166, 2.119, 11.677], [10.311, 8.581, 6.309], [8.949, 4.845, 6.06], [3.718, 6.763, 8.767], [0.806, 3.747, 12.024], [7.948, 7.916, 12.616], [8.534, 4.488, 8.918], [4.645, 0.901, 9.445], [1.906, 10.106, 6.763], [2.13, 1.106, 6.186], [8.714, 0.854, 11.258], [5.07, 1.144, 6.401], [5.334, 5.141, 7.419], [4.517, 10.139, 12.055], [5.615, 8.909, 12.304], [5.792, 1.844, 10.108], [7.874, 5.851, 9.454], [7.746, 10.481, 5.788], [3.649, 1.097, 5.603], [9.071, 6.394, 5.555], [5.031, 5.016, 10.141], [5.964, 6.853, 15.002], [9.815, 1.931, 7.288], [0.899, 1.515, 5.188], [5.306, 1.014, 12.529], [9.45, 4.824, 7.617], [9.256, 0.728, 8.227], [8.181, 7.773, 7.715], [7.981, 8.925, 5.349], [2.325, 3.956, 14.189], [7.784, 2.044, 11.939], [8.751, 1.072, 5.071], [0.195, 7.34, 11.109], [6.947, 8.08, 10.094], [1.108, 3.055, 9.684], [0.668, 6.591, 16.864], [7.601, 9.416, 22.061], [5.899, 7.807, 17.027], [9.351, 6.832, 20.962], [5.848, 1.581, 20.959], [4.102, 5.075, 18.438], [5.849, 6.83, 20.963], [5.889, 3.63, 12.154], [7.662, 5.308, 18.513], [7.606, 1.566, 16.69], [9.468, 2.667, 16.788], [2.062, 9.35, 17.918], [2.348, 10.711, 22.43], [9.178, 4.041, 18.178], [0.604, 5.424, 20.483], [4.201, 8.886, 16.653], [0.6, 9.419, 22.062], [2.349, 6.831, 20.966], [0.596, 10.673, 20.478], [2.349, 1.283, 18.812], [0.761, 3.862, 16.752], [4.098, 10.668, 20.475], [0.6, 4.167, 22.064], [7.601, 2.694, 20.672], [2.347, 3.017, 22.487], [5.906, 6.579, 18.81], [7.451, 5.461, 15.069], [4.07, 1.25, 16.773], [9.359, 6.458, 18.915], [9.351, 8.268, 22.489], [2.457, 7.05, 14.982], [5.849, 10.709, 22.432], [7.556, 10.454, 18.22], [0.601, 7.949, 20.671], [8.957, 3.896, 15.237], [6.215, 3.929, 15.461], [9.348, 10.71, 22.436], [4.074, 10.338, 18.221], [9.351, 1.581, 20.961], [4.1, 9.417, 22.06], [0.442, 10.549, 18.384], [2.349, 8.271, 22.49], [7.251, 9.222, 16.59], [7.651, 6.318, 16.798], [7.602, 10.667, 20.476], [4.099, 7.943, 20.674], [5.805, 9.292, 18.6], [9.356, 9.446, 18.241], [10.564, 8.114, 12.536], [5.72, 2.561, 16.975], [0.599, 2.701, 20.669], [2.308, 2.583, 17.254], [2.401, 6.536, 18.792], [7.601, 7.944, 20.672], [9.347, 5.459, 22.433], [2.512, 7.565, 16.906], [9.357, 1.445, 18.756], [9.161, 6.484, 14.274], [5.85, 3.017, 22.486], [4.096, 5.416, 20.48], [0.554, 5.289, 18.348], [5.823, 1.323, 18.706], [7.597, 5.418, 20.478], [4.099, 2.694, 20.672], [5.848, 5.458, 22.436], [4.098, 4.165, 22.063], [9.351, 3.018, 22.489], [2.347, 1.583, 20.958], [2.316, 3.995, 18.708], [5.85, 8.268, 22.486], [7.6, 4.165, 22.061], [2.349, 5.46, 22.442], [4.54, 5.782, 12.737], [9.525, 9.169, 14.566], [1.046, 10.244, 13.508], [6.005, 4.022, 18.333], [1.34, 1.017, 10.778], [0.578, 1.294, 16.702], [9.097, 3.822, 12.564], [4.172, 7.739, 13.715], [3.938, 3.72, 16.828], [7.712, 10.486, 14.816], [4.169, 6.334, 16.922], [0.69, 5.382, 14.88], [9.307, 7.936, 16.648], [4.165, 5.027, 14.941]]}, "run_times": ["melt and quench of 2 cells with the learned potential PET-MAD, 64 runs (158 atoms): 2,185 to 5,118 s each on 4 vCPUs (AMD EPYC, Intel Xeon).", "r²SCAN relaxation, 128 runs (158 atoms): 114 to 1,376 s each on 16 vCPUs (AMD EPYC, Intel Xeon).", "HSE06 single point, 4 runs (158 atoms): 381 to 628 s each on 16 vCPUs (AMD EPYC)."]}